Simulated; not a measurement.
{"formula": "KNpF6", "space_group": "R-3m", "property": "relaxed structure and formation energy", "method": {"name": "r²SCAN+U (U = 1 eV on Np)", "program": "dft", "known_error": "On 18 oxides and halides of Np and Pu in our tests, each left out of the fit of its elements' energies, it missed measured formation enthalpies by 0.04 eV per atom on average, but, partly against estimated enthalpies, it put some halides 0.05 to 0.27 too low."}, "notes": ["A learned potential took the relaxation's first steps, and DFT finished it. No distortion of lower symmetry was looked for, except any that an order of spins or orbitals brings, so the crystal may be unstable against one.", "The values with spin–orbit coupling rest on a further run, with no atom moved and the spins started along c. All the others leave it out.", "The hull is built from a list of measured and predicted phases of these elements, in the same method. Most of those were relaxed by a learned potential and then loosely by DFT, which in a few left the potential's cell as it was.", "The energies of the metals with a U, and of O₂, F₂ and Cl₂, each have a shift that is fitted to measured formation enthalpies.", "In our tests on halides, partly against estimated enthalpies, the method favoured trivalent Np too much, by up to 0.25 eV per atom, which bears on the energy above the hull.", "The formation energy is relative to bcc K, Np's fitted energy and F₂'s fitted energy.", "The moments on neptunium are the spins alone, without the orbital moment, which opposes the spin and is usually as large or larger. The real moments on neptunium, and their order, may be quite different, or they may vanish.", "Neptunium has no stable isotope, so this crystal is radioactive.", "The formation energy isn't corrected for spin–orbit coupling.", "In our tests on NpO₂ and PuO₂, the gap in r²SCAN+U was 0.9 to 1.4 eV too narrow (against the measured gaps in McCleskey et al., J. Appl. Phys. 113, 013515, 2013).", "With spin–orbit coupling a gap in r²SCAN+U is usually too narrow, so it needn't be nearer the real one than the gap without.", "r²SCAN+U can choose the wrong magnetic order, or give one to a crystal that really has none."], "caution": "Some of these results are doubtful; see the notes after them.", "values": {"formation_energy_eV_per_atom": -3.454, "energy_above_hull_meV_per_atom": 8, "band_gap_eV": 2.09, "gap_is_direct": true, "least_direct_gap_eV": 2.09, "density_g_per_cm3": 3.1, "volume_Å3_per_atom": 26.11, "magnetic_order": "ferromagnetic", "kind_of_order_is_decided_in_this_method": false, "net_moment_μB_per_formula_unit": 2.0, "band_gap_with_spin_orbit_eV": 1.75, "dimensions_of_bonding": 3, "is_polar": false, "nearest_neighbours_Å": {"Np–F": 2.07, "K–F": 2.64}, "neighbours": {"K": "6 F at 2.64 Å [KF₆ octahedron]", "Np": "6 F at 2.07 Å [NpF₆ octahedron]", "F": "1 Np at 2.07 Å and 1 K at 2.64 Å"}, "lowest_mixture_of_other_formulas": [{"formula": "K2NpF7", "space_group": "P2_1/c", "share_of_atoms": 0.536, "formation_energy_eV_per_atom": -3.426, "structure_is_by_analogy": true}, {"formula": "NpF6", "space_group": "Pnma", "share_of_atoms": 0.25, "formation_energy_eV_per_atom": -3.188, "structure_is_from": "the Materials Project"}, {"formula": "KNp2F9", "space_group": "Pnma", "share_of_atoms": 0.214, "formation_energy_eV_per_atom": -3.873, "structure_is_by_analogy": true}], "energy_above_that_mixture_meV_per_atom": 8}, "structure": {"cell": {"a": 6.555, "c": 16.838}, "sites": [["K", "3a", 0, 0, 0], ["Np", "3b", 0, 0, 0.5], ["F", "18h", 0.1467, 0.8533, 0.573]], "relaxed_in": "r²SCAN+U (U = 1 eV on Np)", "before_relaxation": {"source": "a calculated one, made by putting other elements into a structure from the Materials Project or the Crystallography Open Database and relaxing it with the learned potential PET-OMat", "space_group": "Fm-3m", "cell": {"a": 9.502}, "sites": [["K", "4a", 0, 0, 0], ["Np", "4b", 0.5, 0.5, 0.5], ["F", "24e", 0.2813, 0, 0]]}}, "notes_on_the_results": {"notes": ["The lowest orders that were compared lie within 1 meV per magnetic atom of each other, so in this method the crystal would order only below about 10 K, if at all, unless other pairs of spins couple more strongly.", "The crystal's relaxation began in space group Fm-3m with 8 atoms in the primitive cell, and didn't keep that symmetry.", "Another structure of this formula, one from Alexandria in space group P-31c, lies 1 meV per atom above the crystal, which counts as a tie, and its volume is about 10% smaller.", "The magnetic order is undecided, since the lowest states are too close to rank with confidence.", "Occupations of the f shells' natural orbitals, out of 1 for each spin, with U = 1 eV on Np: Np, majority 0.99 × 2, 0.24 × 2, 0.16, 0.09 × 2 and minority 0.16 × 3, 0.08 × 2, 0.05, 0.00. These 5f orbitals are found without spin–orbit coupling, which would mix them, so the real states are combinations of them.", "The electrons with a U may settle in several states, and this is the lowest that a search found in this cell. The orbitals with a U have less symmetry than the starting structure, and the atoms were free to follow. An order of f orbitals can distort a crystal far more here than it really does.", "The band gap is direct, at the zone-boundary point k = (0, 0, 1.5). Both edges of the gap belong to the majority spin. Here k is in the reciprocal axes of the conventional cell."]}, "run_times": {"relaxation_and_ground_state": ["r²SCAN+U single point, 17 runs: from 8 s (8 atoms, 50 k-points, light settings) to 44 s (16 atoms, 32 k-points, spin-polarised, light settings) on 4 vCPUs, summing to 6.4 min.", "r²SCAN+U single point (16 atoms, 108 k-points, spin-polarised): 15 s on 16 vCPUs (Intel Xeon).", "r²SCAN+U search for the lowest filling of the orbitals, 3 runs (8 atoms, 16 k-points, spin-polarised, light settings): 10 to 71 s each on 4 vCPUs (Intel Xeon), summing to 1.9 min.", "r²SCAN+U relaxation, 2 runs (8 atoms, spin-polarised): 1.7 min (4×4×4 k-mesh, 8 steps) and 3.5 min (50 k-points, 9 steps) on 4 vCPUs (Intel Xeon).", "r²SCAN+U relaxation (8 atoms, 48 k-points, spin-polarised, 15 steps): 2.0 min on 16 vCPUs (Intel Xeon).", "r²SCAN+U single point with band energies, 2 runs (8 atoms, 6×6×6 k-mesh, spin-polarised): 14 s (bands at 50 k-points) and 17 s (bands at 38 k-points) on 16 vCPUs (Intel Xeon).", "r²SCAN+U single point with band energies (8 atoms, 3×3×3 k-mesh, bands at 12 k-points, spin-polarised): 21 s on 4 vCPUs (Intel Xeon).", "r²SCAN+U+SOC single point with band energies (8 atoms, 3×3×3 k-mesh, bands at 12 k-points): 94 s on 4 vCPUs (Intel Xeon).", "r²SCAN+U+SOC single point with band energies (8 atoms, 3×3×3 k-mesh, with a search for the band edges over many further k-points): 52 s on 16 vCPUs (Intel Xeon).", "Together these used 2.0 vCPU-hours."]}}